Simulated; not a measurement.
{"material": "HfSn on 6H-SiC(0001)", "family": "contacts to silicon carbide", "design": {"semiconductor": "6H-SiC", "face": "(0001)", "contact": "HfSn"}, "name": "HfSn on 6H-SiC(0001)", "semiconductor": "6H-SiC", "semiconductor_face": "(0001)", "contact": "HfSn", "contact_structure": "relaxed from COD 2310242", "contact_space_group": "P2_13", "spin": "none, so any magnetic order is left out", "terminating_element": null, "segregated_element": null, "method": "Periodic cells of alternating semiconductor and contact, each with two interfaces and its own orientation of the contact, which takes the strain. The learned potential PET-MAD chose each cell's endings and arrangement. Our DFT code then relaxed all but the semiconductor's middle in r²SCAN (PAW, 480 eV). A barrier joins r²SCAN's Fermi level to the bulk's HSE06 band edges through the electrostatic potential in that middle, with spin–orbit coupling in the valence edge. It is the named face's, and the interface energy is the mean of that face's and the opposite one's. The interface energy is against the bulk semiconductor and the strained contact, whose strain energy is the learned potential's, at the chemical potentials given, which are in the middle of any range that is left free, and against the pure element for any added atoms. That with no reservoir has each cell at the potentials that favour it least, of those that the two crystals allow. A relaxation has settled once its forces are under 0.12 eV/Å and the next step promises under 0.03 eV, or once they are under 0.35 eV/Å and two steps have gained under 0.03 eV.", "check_against_measurements": {"summary": "This method failed its comparison with measurements on such contacts. Against 8 published barriers of cleanly laid or reacted contacts on bare 6H-SiC, it was 0.39 eV off (root mean square), and 0.18 eV too high on average. Seven more, on oxygen-covered 3C-SiC, were 0.71 eV too low. Over all 15, the difference between two contacts was 0.51 eV off, which is worse than the 0.41 eV of predicting none, and had the right sign in only 12 of 23 pairs that differ by 0.2 eV or more. Most compounds, and interface energies, are unchecked. The calculated gaps are 0.11 to 0.14 eV under the measured ones in Hara's thesis (Kyoto University). So these values are this method's, and aren't known to be a real contact's.", "properties": {}}, "notes": ["on this polar face the barrier is rough, as the potential's slope in the semiconductor's middle is followed in a straight line to the face", "every interface is clean and at 0 K; the search lets the outer 3 to 4 Å of each crystal mix, which for a reactive metal can take up most or all of the contact, as that may be only 11 Å thick", "the search is short and can miss the lowest arrangement, and the barriers have no image lowering or band bending", "the k-mesh is shifted to leave out the zone's centre, so states at a band's very edge aren't sampled; a negative barrier means that the Fermi level lies in the band, and its size is rough", "VASP supplied the band edges' small steps from the k-mesh to the true extrema, and the spin–orbit shift", "the search could add or remove outer atoms, so the element that meets the contact needn't be the one that usually ends this face"], "electron_barrier_eV": 0.62, "hole_barrier_eV": 2.28, "hse06_band_gap_eV": 2.91, "interface_energy_J_per_m2": 1.26, "interface_energy_with_no_reservoir_J_per_m2": 1.58, "values_are": "means over the cells", "cells_without_a_result": 0, "barrier_standard_error_eV": 0.19, "barrier_standard_error_is": "from the 0.27 eV by which such a contact's cells usually scatter", "chemical_potentials_against_the_elements_eV": {"Si": -0.36, "C": -0.36, "Hf": -0.36, "Sn": -0.36}, "cells": [{"contact_face": "(111)", "contact_strains_percent": [2.0, 2.0], "area_angstrom2": 57.4, "formula": "C63Hf23Si63Sn16", "electron_barrier_eV": 0.62, "hole_barrier_eV": 2.29, "interface_energy_J_per_m2": 1.15, "rough_electron_barrier_at_the_opposite_face_eV": 1.01, "k_mesh": [4, 4, 1], "largest_force_eV_per_angstrom": 0.087, "relaxation_settled": true, "thickest_mixed_layer_angstrom": 0.0, "contact_atoms": 39, "contact_atoms_over_3.6_angstrom_from_the_semiconductors": 24, "structure_from_the_learned_potential": {"lattice_angstrom": [[-1.538, -7.993, 0.0], [6.153, -5.329, 0.0], [3.041, -1.821, 37.399]], "species": ["Hf", "Sn", "Sn", "Sn", "Hf", "Hf", "Hf", "Hf", "Hf", "C", "C", "C", "C", "C", "C", "C", "Si", "Si", "Si", "Si", "Si", "Si", "Si", "C", "C", "C", "C", "C", "C", "C", "Si", "Si", "Si", "Si", "Si", "Si", "Si", "C", "C", "C", "C", "C", "C", "C", "Si", "Si", "Si", "Si", "Si", "Si", "Si", "C", "C", "C", "C", "C", "C", "C", "Si", "Si", "Si", "Si", "Si", "Si", "Si", "C", "C", "C", "C", "C", "C", "C", "Si", "Si", "Si", "Si", "Si", "Si", "Si", "C", "C", "C", "C", "C", "C", "C", "Si", "Si", "Si", "Si", "Si", "Si", "Si", "C", "C", "C", "C", "C", "C", "C", "Si", "Si", "Si", "Si", "Si", "Si", "Si", "C", "C", "C", "C", "C", "C", "C", "Si", "Si", "Si", "Si", "Si", "Si", "Si", "C", "C", "C", "C", "C", "C", "C", "Si", "Si", "Si", "Si", "Si", "Si", "Si", "Hf", "Hf", "Hf", "Hf", "Hf", "Sn", "Hf", "Sn", "Sn", "Sn", "Hf", "Hf", "Hf", "Sn", "Hf", "Sn", "Sn", "Sn", "Hf", "Hf", "Hf", "Sn", "Hf", "Sn", "Sn", "Sn", "Hf", "Hf", "Hf", "Sn"], "cartesian_positions_angstrom": [[3.078, -8.884, -15.194], [5.316, -7.733, -13.487], [0.956, -7.528, -13.483], [2.96, -11.397, -13.482], [1.809, -2.564, -12.175], [-0.222, -5.152, -12.172], [3.027, -5.611, -12.173], [3.078, -8.882, -12.137], [-1.54, -7.999, -12.047], [1.538, -4.442, -10.529], [4.598, -4.577, -10.417], [-0.11, -7.026, -10.417], [0.123, -1.725, -10.42], [4.576, -9.731, -10.394], [3.058, -7.161, -10.394], [1.592, -9.761, -10.393], [0.003, -3.497, -9.809], [1.485, -6.245, -9.808], [3.123, -3.587, -9.806], [4.521, -11.528, -9.743], [0.063, -8.814, -9.745], [4.641, -6.311, -9.745], [3.076, -8.885, -9.612], [1.536, -6.211, -7.911], [0.005, -3.557, -7.912], [3.069, -3.558, -7.91], [4.582, -11.539, -7.86], [0.021, -8.86, -7.861], [4.622, -6.251, -7.861], [3.074, -8.883, -7.785], [3.077, -5.333, -7.255], [-0.004, -5.33, -7.256], [1.537, -2.664, -7.256], [-1.54, -7.996, -7.238], [4.635, -8.005, -7.206], [3.056, -10.674, -7.205], [1.534, -7.97, -7.206], [3.064, -10.666, -5.328], [1.535, -7.981, -5.33], [-0.004, -5.334, -5.356], [4.625, -8.0, -5.33], [3.08, -5.329, -5.355], [1.533, -2.661, -5.356], [-0.001, -0.001, -5.346], [3.067, -3.554, -4.714], [-0.001, -8.88, -4.714], [4.612, -11.548, -4.714], [3.076, -8.882, -4.709], [1.54, -6.21, -4.714], [0.004, -3.56, -4.714], [4.617, -6.219, -4.715], [3.077, -3.553, -2.831], [0.0, -8.882, -2.831], [4.615, -11.546, -2.831], [3.077, -8.882, -2.831], [1.538, -6.217, -2.831], [0.0, -3.553, -2.831], [4.615, -6.217, -2.831], [1.538, -4.441, -2.204], [0.0, -1.776, -2.204], [4.615, -4.441, -2.204], [1.538, -9.77, -2.204], [0.0, -7.105, -2.204], [4.615, -9.77, -2.204], [3.077, -7.105, -2.204], [1.538, -4.441, -0.317], [0.0, -1.776, -0.317], [4.615, -4.441, -0.317], [1.538, -9.77, -0.317], [0.0, -7.105, -0.317], [4.615, -9.77, -0.317], [3.077, -7.105, -0.317], [3.077, -10.658, 0.314], [1.538, -7.993, 0.314], [0.0, -5.329, 0.314], [4.615, -7.993, 0.314], [3.077, -5.329, 0.314], [1.538, -2.664, 0.314], [0.0, 0.0, 0.314], [3.077, -10.658, 2.206], [1.538, -7.993, 2.206], [0.0, -5.329, 2.206], [4.615, -7.993, 2.206], [3.077, -5.329, 2.206], [1.538, -2.664, 2.206], [0.0, 0.0, 2.206], [1.538, -4.441, 2.831], [0.0, -1.776, 2.831], [4.615, -4.441, 2.831], [1.538, -9.77, 2.831], [0.0, -7.105, 2.831], [4.615, -9.77, 2.831], [3.077, -7.105, 2.831], [1.544, -4.45, 4.725], [0.003, -1.77, 4.726], [4.609, -4.439, 4.726], [1.534, -9.774, 4.731], [0.001, -7.109, 4.728], [4.62, -9.772, 4.726], [3.084, -7.114, 4.725], [3.072, -3.554, 5.355], [0.001, -8.882, 5.356], [4.611, -11.55, 5.341], [3.075, -8.892, 5.345], [1.547, -6.23, 5.341], [0.01, -3.549, 5.333], [4.616, -6.213, 5.347], [0.004, -3.542, 7.223], [4.608, -11.542, 7.238], [1.543, -6.214, 7.239], [3.067, -8.878, 7.247], [4.615, -6.204, 7.249], [3.076, -3.546, 7.264], [-0.002, -8.878, 7.265], [0.0, -5.32, 7.826], [4.618, -7.991, 7.84], [3.072, -5.327, 7.874], [3.081, -10.653, 7.876], [-1.54, -7.981, 7.876], [1.537, -7.982, 7.882], [1.529, -2.664, 7.883], [0.0, -5.315, 9.696], [4.628, -7.998, 9.719], [3.063, -5.335, 9.787], [3.094, -10.66, 9.792], [4.607, -13.301, 9.794], [1.536, -7.97, 9.8], [1.517, -2.671, 9.804], [3.109, -8.867, 10.359], [4.61, -6.245, 10.382], [3.076, -3.557, 10.37], [-0.011, -8.868, 10.37], [4.679, -11.509, 10.405], [-0.042, -3.598, 10.42], [1.488, -6.169, 10.414], [1.649, -7.999, 12.411], [1.464, -2.631, 12.431], [3.069, -10.703, 12.454], [6.12, -5.306, 12.486], [3.089, -5.331, 12.523], [4.62, -7.867, 12.994], [0.021, -5.349, 13.239], [0.164, -8.197, 14.828], [2.249, -3.866, 14.888], [3.699, -9.64, 15.087], [5.06, -4.527, 15.448], [2.749, -6.813, 15.472], [-0.163, -2.324, 15.672], [0.038, -5.436, 16.495], [1.474, -9.843, 16.993], [0.568, -0.494, 17.829], [3.848, -8.293, 17.855], [3.187, -4.662, 17.792], [4.159, -11.237, 18.75], [1.411, -6.795, 18.804], [0.487, -3.416, 18.766], [1.501, -9.812, 19.852], [4.581, -6.261, 19.945], [2.332, -4.846, 20.803], [-0.77, -7.679, 20.809], [4.491, -8.918, 20.804], [1.039, -2.38, 21.984], [2.993, -11.271, 21.972], [2.022, -7.802, 21.977], [4.575, -6.264, 22.919]]}, "structure_relaxed_in_r2scan": {"lattice_angstrom": [[-1.538, -7.993, 0.0], [6.153, -5.329, 0.0], [3.01, -1.811, 37.538]], "species": ["Hf", "Sn", "Sn", "Sn", "Hf", "Hf", "Hf", "Hf", "Hf", "C", "C", "C", "C", "C", "C", "C", "Si", "Si", "Si", "Si", "Si", "Si", "Si", "C", "C", "C", "C", "C", "C", "C", "Si", "Si", "Si", "Si", "Si", "Si", "Si", "C", "C", "C", "C", "C", "C", "C", "Si", "Si", "Si", "Si", "Si", "Si", "Si", "C", "C", "C", "C", "C", "C", "C", "Si", "Si", "Si", "Si", "Si", "Si", "Si", "C", "C", "C", "C", "C", "C", "C", "Si", "Si", "Si", "Si", "Si", "Si", "Si", "C", "C", "C", "C", "C", "C", "C", "Si", "Si", "Si", "Si", "Si", "Si", "Si", "C", "C", "C", "C", "C", "C", "C", "Si", "Si", "Si", "Si", "Si", "Si", "Si", "C", "C", "C", "C", "C", "C", "C", "Si", "Si", "Si", "Si", "Si", "Si", "Si", "C", "C", "C", "C", "C", "C", "C", "Si", "Si", "Si", "Si", "Si", "Si", "Si", "Hf", "Hf", "Hf", "Hf", "Hf", "Sn", "Hf", "Sn", "Sn", "Sn", "Hf", "Hf", "Hf", "Sn", "Hf", "Sn", "Sn", "Sn", "Hf", "Hf", "Hf", "Sn", "Hf", "Sn", "Sn", "Sn", "Hf", "Hf", "Hf", "Sn"], "cartesian_positions_angstrom": [[3.085, -8.862, -15.163], [5.311, -7.703, -13.52], [0.928, -7.556, -13.504], [2.984, -11.403, -13.52], [1.814, -2.567, -12.225], [-0.222, -5.137, -12.224], [3.024, -5.63, -12.222], [3.061, -8.892, -12.133], [-1.542, -8.0, -12.031], [1.54, -4.439, -10.527], [4.603, -4.552, -10.398], [-0.095, -7.037, -10.396], [0.103, -1.728, -10.402], [4.586, -9.728, -10.402], [3.059, -7.15, -10.403], [1.587, -9.768, -10.396], [0.008, -3.502, -9.821], [1.489, -6.233, -9.822], [3.114, -3.584, -9.817], [4.54, -11.524, -9.747], [0.056, -8.828, -9.746], [4.632, -6.291, -9.746], [3.077, -8.883, -9.629], [1.53, -6.209, -7.906], [0.012, -3.549, -7.906], [3.073, -3.565, -7.903], [4.586, -11.541, -7.855], [0.017, -8.86, -7.856], [4.624, -6.244, -7.855], [3.076, -8.881, -7.798], [3.074, -5.336, -7.26], [-0.006, -5.323, -7.262], [1.545, -2.664, -7.26], [-1.539, -7.993, -7.237], [4.636, -8.001, -7.218], [3.059, -10.672, -7.218], [1.534, -7.972, -7.219], [3.067, -10.662, -5.333], [1.539, -7.984, -5.334], [-0.002, -5.327, -5.357], [4.622, -7.999, -5.333], [3.075, -5.332, -5.356], [1.54, -2.664, -5.356], [-0.0, -0.0, -5.342], [3.072, -3.556, -4.72], [-0.0, -8.882, -4.72], [4.615, -11.546, -4.721], [3.076, -8.882, -4.716], [1.537, -6.211, -4.72], [0.005, -3.555, -4.72], [4.615, -6.217, -4.72], [3.077, -3.553, -2.831], [0.0, -8.882, -2.831], [4.615, -11.546, -2.831], [3.077, -8.882, -2.831], [1.538, -6.217, -2.831], [0.0, -3.553, -2.831], [4.615, -6.217, -2.831], [1.538, -4.441, -2.204], [0.0, -1.776, -2.204], [4.615, -4.441, -2.204], [1.538, -9.77, -2.204], [0.0, -7.105, -2.204], [4.615, -9.77, -2.204], [3.077, -7.105, -2.204], [1.538, -4.441, -0.317], [0.0, -1.776, -0.317], [4.615, -4.441, -0.317], [1.538, -9.77, -0.317], [0.0, -7.105, -0.317], [4.615, -9.77, -0.317], [3.077, -7.105, -0.317], [3.077, -10.658, 0.314], [1.538, -7.993, 0.314], [0.0, -5.329, 0.314], [4.615, -7.993, 0.314], [3.077, -5.329, 0.314], [1.538, -2.664, 0.314], [0.0, 0.0, 0.314], [3.077, -10.658, 2.206], [1.538, -7.993, 2.206], [0.0, -5.329, 2.206], [4.615, -7.993, 2.206], [3.077, -5.329, 2.206], [1.538, -2.664, 2.206], [0.0, 0.0, 2.206], [1.538, -4.441, 2.831], [0.0, -1.776, 2.831], [4.615, -4.441, 2.831], [1.538, -9.77, 2.831], [0.0, -7.105, 2.831], [4.615, -9.77, 2.831], [3.077, -7.105, 2.831], [1.539, -4.441, 4.719], [-0.002, -1.772, 4.721], [4.609, -4.438, 4.72], [1.533, -9.77, 4.723], [-0.002, -7.106, 4.723], [4.613, -9.77, 4.72], [3.076, -7.107, 4.72], [3.072, -3.551, 5.35], [-0.003, -8.881, 5.352], [4.609, -11.548, 5.339], [3.071, -8.884, 5.343], [1.539, -6.219, 5.34], [0.002, -3.55, 5.335], [4.612, -6.213, 5.343], [0.001, -3.55, 7.216], [4.606, -11.55, 7.227], [1.537, -6.218, 7.229], [3.067, -8.883, 7.235], [4.608, -6.211, 7.238], [3.068, -3.549, 7.256], [-0.006, -8.879, 7.257], [-0.008, -5.327, 7.833], [4.617, -7.997, 7.839], [3.065, -5.331, 7.872], [3.079, -10.658, 7.862], [-1.548, -7.988, 7.874], [1.536, -7.984, 7.876], [1.522, -2.666, 7.884], [-0.016, -5.329, 9.696], [4.62, -8.004, 9.709], [3.06, -5.326, 9.772], [3.094, -10.654, 9.771], [4.602, -13.318, 9.785], [1.534, -7.971, 9.78], [1.516, -2.677, 9.799], [3.1, -8.874, 10.343], [4.593, -6.256, 10.378], [3.085, -3.547, 10.383], [-0.005, -8.871, 10.381], [4.655, -11.527, 10.408], [-0.055, -3.608, 10.412], [1.482, -6.165, 10.424], [1.69, -7.986, 12.35], [1.446, -2.637, 12.377], [3.044, -10.669, 12.492], [6.088, -5.305, 12.433], [3.077, -5.356, 12.473], [4.633, -7.866, 13.063], [0.043, -5.366, 13.481], [0.177, -8.281, 14.712], [2.366, -3.834, 14.819], [3.812, -9.7, 15.216], [5.126, -4.582, 15.454], [2.73, -6.84, 15.455], [-0.08, -2.355, 15.708], [0.164, -5.436, 16.564], [1.475, -9.824, 16.986], [0.562, -0.476, 17.858], [3.887, -8.24, 17.87], [3.182, -4.658, 17.799], [4.176, -11.216, 18.766], [1.442, -6.814, 18.866], [0.506, -3.403, 18.822], [1.515, -9.818, 19.887], [4.577, -6.225, 20.011], [2.28, -4.854, 20.885], [-0.743, -7.62, 20.849], [4.502, -8.939, 20.829], [1.009, -2.349, 22.044], [2.998, -11.285, 22.029], [2.02, -7.798, 22.057], [4.55, -6.258, 23.005]]}}, {"contact_face": "(111)", "contact_strains_percent": [2.0, 2.0], "area_angstrom2": 57.4, "formula": "C63Hf21Si64Sn16", "electron_barrier_eV": 0.63, "hole_barrier_eV": 2.28, "interface_energy_J_per_m2": 1.36, "rough_electron_barrier_at_the_opposite_face_eV": 0.94, "k_mesh": [4, 4, 1], "largest_force_eV_per_angstrom": 0.068, "relaxation_settled": true, "thickest_mixed_layer_angstrom": 0.3, "contact_atoms": 37, "contact_atoms_over_3.6_angstrom_from_the_semiconductors": 23, "structure_from_the_learned_potential": {"lattice_angstrom": [[-1.538, 7.993, 0.0], [-6.153, -5.329, 0.0], [-1.054, -4.388, 37.367]], "species": ["Hf", "Hf", "Hf", "Hf", "Sn", "Sn", "Sn", "Sn", "Hf", "Hf", "Hf", "Si", "Hf", "C", "C", "C", "C", "C", "C", "C", "Si", "Si", "Si", "Si", "Si", "Si", "Si", "C", "C", "C", "C", "C", "C", "C", "Si", "Si", "Si", "Si", "Si", "Si", "Si", "C", "C", "C", "C", "C", "C", "C", "Si", "Si", "Si", "Si", "Si", "Si", "Si", "C", "C", "C", "C", "C", "C", "C", "Si", "Si", "Si", "Si", "Si", "Si", "Si", "C", "C", "C", "C", "C", "C", "C", "Si", "Si", "Si", "Si", "Si", "Si", "Si", "C", "C", "C", "C", "C", "C", "C", "Si", "Si", "Si", "Si", "Si", "Si", "Si", "C", "C", "C", "C", "C", "C", "C", "Si", "Si", "Si", "Si", "Si", "Si", "Si", "C", "C", "C", "C", "C", "C", "C", "Si", "Si", "Si", "Si", "Si", "Si", "Si", "C", "C", "C", "C", "C", "C", "C", "Si", "Si", "Si", "Si", "Si", "Si", "Si", "Hf", "Hf", "Hf", "Hf", "Hf", "Sn", "Sn", "Sn", "Sn", "Hf", "Hf", "Hf", "Sn", "Hf", "Sn", "Sn", "Sn", "Hf", "Hf", "Hf", "Sn", "Hf", "Sn", "Sn", "Sn"], "cartesian_positions_angstrom": [[-6.544, 1.704, -15.694], [-4.363, -1.195, -15.675], [-2.943, 2.135, -15.67], [-3.07, 5.317, -14.87], [-6.153, -3.556, -14.574], [-2.557, -0.198, -13.506], [-4.716, 3.204, -13.509], [-6.572, -0.355, -13.507], [-1.739, 2.484, -12.239], [-4.673, -2.404, -12.237], [-7.44, 2.58, -12.235], [-4.608, 0.883, -12.128], [-3.079, 5.328, -11.848], [-1.504, 0.935, -10.438], [-6.13, -1.83, -10.436], [-6.213, 3.557, -10.435], [-3.015, 3.556, -10.425], [-3.103, -1.836, -10.423], [-1.575, 6.267, -10.423], [-4.615, 0.886, -10.269], [-1.587, -0.817, -9.772], [-1.453, 4.445, -9.771], [-4.654, 4.36, -9.771], [-4.614, -0.913, -9.755], [-3.058, 1.788, -9.756], [-6.174, 1.785, -9.756], [-6.155, -3.553, -9.715], [-1.557, -0.881, -7.885], [-1.523, 4.452, -7.884], [-4.614, 4.421, -7.884], [-4.616, -0.904, -7.866], [-3.064, 1.782, -7.866], [-6.167, 1.783, -7.867], [-6.154, -3.554, -7.835], [-3.078, 5.328, -7.259], [-6.148, 0.003, -7.232], [-3.084, 0.002, -7.232], [-4.615, 2.656, -7.233], [-1.534, 2.672, -7.225], [-4.612, -2.674, -7.225], [-0.011, -0.001, -7.225], [-4.611, -2.668, -5.341], [-6.153, 0.001, -5.346], [-3.08, 0.0, -5.346], [-4.616, 2.662, -5.346], [-0.005, -0.003, -5.341], [-1.54, 2.67, -5.341], [-3.078, 5.329, -5.363], [-6.154, -3.553, -4.717], [-1.54, 4.444, -4.718], [-4.616, -0.89, -4.716], [-6.154, 1.776, -4.716], [-1.542, -0.89, -4.718], [-3.076, 1.776, -4.716], [-4.612, 4.439, -4.718], [-6.153, -3.553, -2.831], [-1.538, 4.441, -2.831], [-4.615, -0.888, -2.831], [-6.153, 1.776, -2.831], [-1.538, -0.888, -2.831], [-3.077, 1.776, -2.831], [-4.615, 4.441, -2.831], [-1.538, 0.888, -2.204], [-3.077, 3.553, -2.204], [-6.153, -1.776, -2.204], [-1.538, 6.217, -2.204], [-3.077, -1.776, -2.204], [-4.615, 0.888, -2.204], [-6.153, 3.553, -2.204], [-1.538, 0.888, -0.317], [-3.077, 3.553, -0.317], [-6.153, -1.776, -0.317], [-1.538, 6.217, -0.317], [-3.077, -1.776, -0.317], [-4.615, 0.888, -0.317], [-6.153, 3.553, -0.317], [-4.615, -2.664, 0.314], [-6.153, 0.0, 0.314], [-3.077, 0.0, 0.314], [-4.615, 2.664, 0.314], [0.0, 0.0, 0.314], [-1.538, 2.664, 0.314], [-3.077, 5.329, 0.314], [-4.615, -2.664, 2.206], [-6.153, 0.0, 2.206], [-3.077, 0.0, 2.206], [-4.615, 2.664, 2.206], [0.0, 0.0, 2.206], [-1.538, 2.664, 2.206], [-3.077, 5.329, 2.206], [-1.538, 0.888, 2.831], [-3.077, 3.553, 2.831], [-6.153, -1.776, 2.831], [-1.538, 6.217, 2.831], [-3.077, -1.776, 2.831], [-4.615, 0.888, 2.831], [-6.153, 3.553, 2.831], [-1.536, 0.892, 4.723], [-3.076, 3.554, 4.723], [-6.151, -1.777, 4.726], [-1.539, 6.217, 4.723], [-3.078, -1.772, 4.723], [-4.616, 0.888, 4.727], [-6.157, 3.553, 4.724], [-6.153, -3.551, 5.353], [-1.536, 4.439, 5.344], [-4.615, -0.888, 5.351], [-6.157, 1.775, 5.346], [-1.538, -0.883, 5.341], [-3.075, 1.777, 5.344], [-4.619, 4.443, 5.337], [-4.62, 4.443, 7.222], [-1.538, -0.879, 7.235], [-3.072, 1.776, 7.238], [-1.535, 4.437, 7.241], [-6.159, 1.773, 7.244], [-4.613, -0.89, 7.255], [-6.151, -3.55, 7.262], [-3.082, 5.332, 7.836], [-4.614, 2.668, 7.844], [-3.074, 0.004, 7.866], [-6.155, -0.001, 7.873], [-7.695, 2.664, 7.875], [-1.544, 2.665, 7.877], [-4.603, -2.668, 7.88], [-3.091, 5.338, 9.707], [-4.611, 2.673, 9.723], [-3.08, 0.002, 9.776], [-6.158, -0.001, 9.787], [-0.012, 0.007, 9.787], [-1.557, 2.665, 9.795], [-4.594, -2.669, 9.801], [-1.588, 4.462, 10.35], [-6.128, 1.805, 10.368], [-4.603, -0.889, 10.375], [-6.146, -3.539, 10.378], [-3.125, 1.774, 10.394], [-1.555, -0.913, 10.394], [-4.56, 4.413, 10.411], [-6.243, 0.027, 12.386], [-7.646, 2.646, 12.442], [-1.592, 2.666, 12.442], [-3.096, 0.019, 12.536], [-4.47, -2.719, 12.49], [-2.991, 5.391, 13.129], [-4.873, 2.555, 13.541], [-5.676, -1.397, 14.772], [-1.43, 0.878, 14.84], [-7.269, 1.17, 15.406], [-2.57, 3.54, 15.45], [-2.85, -1.802, 15.562], [-4.198, 0.98, 16.29], [-5.566, -3.571, 16.713], [-6.845, -1.024, 17.641], [-1.133, -0.454, 17.697], [-4.429, 4.216, 17.688], [-3.911, -1.049, 18.559], [-6.007, 1.726, 18.544], [-2.522, 2.116, 18.559], [-5.658, -3.504, 19.598], [-2.589, 5.355, 19.801], [-2.083, -0.111, 20.69], [-4.267, 3.213, 20.687], [-6.042, -0.31, 20.686]]}, "structure_relaxed_in_r2scan": {"lattice_angstrom": [[-1.538, 7.993, 0.0], [-6.153, -5.329, 0.0], [-1.118, -4.382, 37.512]], "species": ["Hf", "Hf", "Hf", "Hf", "Sn", "Sn", "Sn", "Sn", "Hf", "Hf", "Hf", "Si", "Hf", "C", "C", "C", "C", "C", "C", "C", "Si", "Si", "Si", "Si", "Si", "Si", "Si", "C", "C", "C", "C", "C", "C", "C", "Si", "Si", "Si", "Si", "Si", "Si", "Si", "C", "C", "C", "C", "C", "C", "C", "Si", "Si", "Si", "Si", "Si", "Si", "Si", "C", "C", "C", "C", "C", "C", "C", "Si", "Si", "Si", "Si", "Si", "Si", "Si", "C", "C", "C", "C", "C", "C", "C", "Si", "Si", "Si", "Si", "Si", "Si", "Si", "C", "C", "C", "C", "C", "C", "C", "Si", "Si", "Si", "Si", "Si", "Si", "Si", "C", "C", "C", "C", "C", "C", "C", "Si", "Si", "Si", "Si", "Si", "Si", "Si", "C", "C", "C", "C", "C", "C", "C", "Si", "Si", "Si", "Si", "Si", "Si", "Si", "C", "C", "C", "C", "C", "C", "C", "Si", "Si", "Si", "Si", "Si", "Si", "Si", "Hf", "Hf", "Hf", "Hf", "Hf", "Sn", "Sn", "Sn", "Sn", "Hf", "Hf", "Hf", "Sn", "Hf", "Sn", "Sn", "Sn", "Hf", "Hf", "Hf", "Sn", "Hf", "Sn", "Sn", "Sn"], "cartesian_positions_angstrom": [[-6.572, 1.723, -15.72], [-4.351, -1.212, -15.71], [-2.937, 2.16, -15.694], [-3.086, 5.316, -14.884], [-6.169, -3.554, -14.624], [-2.534, -0.217, -13.545], [-4.717, 3.221, -13.555], [-6.601, -0.352, -13.564], [-1.746, 2.456, -12.281], [-4.699, -2.364, -12.303], [-7.408, 2.588, -12.283], [-4.6, 0.878, -12.152], [-3.083, 5.332, -11.81], [-1.504, 0.94, -10.414], [-6.128, -1.83, -10.422], [-6.214, 3.555, -10.417], [-3.029, 3.558, -10.42], [-3.098, -1.823, -10.424], [-1.567, 6.257, -10.424], [-4.615, 0.887, -10.28], [-1.572, -0.808, -9.776], [-1.453, 4.431, -9.778], [-4.668, 4.368, -9.775], [-4.62, -0.91, -9.758], [-3.06, 1.784, -9.755], [-6.167, 1.788, -9.756], [-6.153, -3.552, -9.716], [-1.552, -0.881, -7.885], [-1.524, 4.448, -7.885], [-4.615, 4.425, -7.884], [-4.614, -0.902, -7.864], [-3.066, 1.783, -7.863], [-6.165, 1.781, -7.863], [-6.153, -3.552, -7.831], [-3.076, 5.328, -7.267], [-6.148, 0.002, -7.239], [-3.082, 0.002, -7.239], [-4.615, 2.658, -7.239], [-1.533, 2.669, -7.229], [-4.613, -2.672, -7.228], [-0.007, 0.002, -7.229], [-4.609, -2.667, -5.338], [-6.151, -0.0, -5.345], [-3.077, 0.001, -5.345], [-4.616, 2.663, -5.345], [-0.005, -0.004, -5.339], [-1.539, 2.671, -5.339], [-3.076, 5.329, -5.362], [-6.153, -3.553, -4.719], [-1.539, 4.444, -4.72], [-4.613, -0.889, -4.718], [-6.154, 1.775, -4.718], [-1.541, -0.891, -4.72], [-3.076, 1.778, -4.718], [-4.611, 4.44, -4.72], [-6.153, -3.553, -2.831], [-1.538, 4.441, -2.831], [-4.615, -0.888, -2.831], [-6.153, 1.776, -2.831], [-1.538, -0.888, -2.831], [-3.077, 1.776, -2.831], [-4.615, 4.441, -2.831], [-1.538, 0.888, -2.204], [-3.077, 3.553, -2.204], [-6.153, -1.776, -2.204], [-1.538, 6.217, -2.204], [-3.077, -1.776, -2.204], [-4.615, 0.888, -2.204], [-6.153, 3.553, -2.204], [-1.538, 0.888, -0.317], [-3.077, 3.553, -0.317], [-6.153, -1.776, -0.317], [-1.538, 6.217, -0.317], [-3.077, -1.776, -0.317], [-4.615, 0.888, -0.317], [-6.153, 3.553, -0.317], [-4.615, -2.664, 0.314], [-6.153, 0.0, 0.314], [-3.077, 0.0, 0.314], [-4.615, 2.664, 0.314], [0.0, 0.0, 0.314], [-1.538, 2.664, 0.314], [-3.077, 5.329, 0.314], [-4.615, -2.664, 2.206], [-6.153, 0.0, 2.206], [-3.077, 0.0, 2.206], [-4.615, 2.664, 2.206], [0.0, 0.0, 2.206], [-1.538, 2.664, 2.206], [-3.077, 5.329, 2.206], [-1.538, 0.888, 2.831], [-3.077, 3.553, 2.831], [-6.153, -1.776, 2.831], [-1.538, 6.217, 2.831], [-3.077, -1.776, 2.831], [-4.615, 0.888, 2.831], [-6.153, 3.553, 2.831], [-1.531, 0.89, 4.719], [-3.072, 3.552, 4.72], [-6.147, -1.779, 4.722], [-1.535, 6.216, 4.72], [-3.073, -1.774, 4.72], [-4.611, 0.887, 4.724], [-6.151, 3.551, 4.72], [-6.146, -3.553, 5.351], [-1.53, 4.438, 5.342], [-4.611, -0.891, 5.35], [-6.152, 1.775, 5.345], [-1.532, -0.884, 5.342], [-3.068, 1.775, 5.341], [-4.612, 4.442, 5.338], [-4.608, 4.44, 7.22], [-1.528, -0.88, 7.233], [-3.063, 1.772, 7.23], [-1.525, 4.439, 7.234], [-6.149, 1.774, 7.238], [-4.607, -0.894, 7.25], [-6.14, -3.552, 7.257], [-3.071, 5.332, 7.839], [-4.601, 2.664, 7.847], [-3.07, -0.002, 7.862], [-6.142, 0.002, 7.873], [-7.682, 2.663, 7.879], [-1.534, 2.665, 7.867], [-4.591, -2.673, 7.885], [-3.069, 5.337, 9.705], [-4.587, 2.66, 9.718], [-3.073, -0.011, 9.763], [-6.138, 0.007, 9.781], [0.008, 0.006, 9.789], [-1.544, 2.671, 9.775], [-4.577, -2.684, 9.797], [-1.56, 4.465, 10.338], [-6.1, 1.812, 10.395], [-4.596, -0.904, 10.404], [-6.143, -3.533, 10.392], [-3.1, 1.76, 10.399], [-1.546, -0.918, 10.399], [-4.528, 4.399, 10.427], [-6.254, 0.021, 12.384], [-7.672, 2.659, 12.424], [-1.593, 2.691, 12.446], [-3.1, 0.015, 12.545], [-4.463, -2.742, 12.448], [-3.0, 5.431, 13.202], [-4.855, 2.479, 13.483], [-5.754, -1.447, 14.753], [-1.394, 0.872, 14.835], [-7.227, 1.209, 15.434], [-2.666, 3.49, 15.44], [-2.919, -1.758, 15.599], [-4.251, 0.97, 16.338], [-5.67, -3.472, 16.85], [-6.975, -0.965, 17.709], [-1.203, -0.451, 17.722], [-4.469, 4.218, 17.703], [-3.989, -1.068, 18.612], [-6.076, 1.759, 18.576], [-2.57, 2.12, 18.614], [-5.717, -3.502, 19.722], [-2.678, 5.372, 19.891], [-2.176, -0.08, 20.763], [-4.338, 3.194, 20.77], [-6.078, -0.273, 20.746]]}}], "notes_on_the_results": {"notes": ["the search could add or remove atoms at the chemical potentials given, as if from a reservoir, and the interface energy includes what that gained; had the two crystals been their only source, with pure elements left over, the same cells would give 1.58 J/m², or less if those elements reacted in turn"]}, "run_times": ["structure search with the learned potential PET-MAD, 2 runs (164 to 165 atoms): 645 to 726 s each on 16 vCPUs (AMD EPYC, Intel Xeon).", "r²SCAN relaxation in our DFT code, 2 runs (164 to 165 atoms): 137 to 141 s each on 16 vCPUs (AMD EPYC).", "r²SCAN single point in our DFT code (165 atoms): 711 s on 16 vCPUs (AMD EPYC).", "r²SCAN single point in our DFT code (164 atoms): 170 s on 16 vCPUs (AMD EPYC)."]}